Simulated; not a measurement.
{"formula": "SbF3", "space_group": "P2_12_12_1", "property": "electric field gradients and quadrupole couplings", "method": {"name": "r²SCAN", "program": "dft", "known_error": "In our tests on 74 crystals, 83 quadrupole couplings of various elements lay typically 10% from the measured ones, and within 25% four times in five, though small ones can be far off."}, "notes": ["The gradients are for atoms at rest. Vzz is the tensor's principal value of largest size. A coupling is the size of eQVzz/h, for the isotope's tabulated quadrupole moment Q (Stone, IAEA, INDC(NDS)-0833, 2021). A site's number counts its element's sites in the structure's order.", "Spin–orbit coupling is left out, which can move the gradients at and beside Sb. In our tests it moved some heavy elements' by next to nothing, and Bi's in Bi₂Se₃ by over half.", "The remaining notes are on the crystal's structure and ground state.", "The gap of a halide in r²SCAN is typically 25 to 35% too narrow, by our tests."], "values": {"sites": {"Sb": {"Vzz_1e21_V_per_m2": -38.0, "asymmetry": 0.14, "Vzz_axis": "at 44° to its shortest bond (to F)", "isotope": "121Sb", "quadrupole_coupling_size_MHz": 499, "highest_NQR_line_MHz": 149}, "F1": {"Vzz_1e21_V_per_m2": 12.4, "asymmetry": 0.1}, "F2": {"Vzz_1e21_V_per_m2": 10.5, "asymmetry": 0.28}, "F3": {"Vzz_1e21_V_per_m2": 12.8, "asymmetry": 0.13}}}, "measured": ["Measured on SbF3 (Ama2): field gradient asymmetry 0.052 (for Sb, at 298 K, by nuclear quadrupole resonance).", "Measured on SbF3 (Ama2): quadrupole coupling 527.1 MHz (for Sb, for ¹²¹Sb, at 298 K, by nuclear quadrupole resonance)."], "structure": {"cell": {"a": 4.503, "b": 7.565, "c": 7.622}, "sites": [["Sb", "4a", 0.1063, 0.236, 0.2426], ["F", "4a", 0.1439, 0.8394, 0.0761], ["F", "4a", 0.1904, 0.4964, 0.1889], ["F", "4a", 0.2641, 0.229, 0.91]], "relaxed_in": "r²SCAN", "starting_structure": "a calculated one from the Open Quantum Materials Database"}, "ground_state": {"method": "r²SCAN", "program": "dft", "energy_above_hull_meV_per_atom": 5, "magnetic_order": "none"}, "notes_on_the_results": {"notes": ["Among the atoms of Sb, Vzz lies along 4 different directions.", "By Löwdin's projections, Sb's p orbital along the axis of Vzz holds 0.65 electrons, and the two across it 0.40 each on average. These counts move charge from anions to cations, so they compare only between sites with like neighbours, and to about 0.03 electron. In our tests such counts followed large changes of a gradient, but not always those of about 10%.", "The remaining notes are on the crystal's structure and ground state.", "The crystal lies 5 meV per atom above another structure of this formula, a measured one (COD 1527327) in space group Ama2, made of separate SbF₃ molecules."]}, "run_times": {"this_property": ["r²SCAN single point with electric field gradients (16 atoms, 160 k-points): 41 s on 4 vCPUs (Intel Xeon).", "r²SCAN single point (16 atoms, 160 k-points): 65 s on 4 vCPUs (Intel Xeon).", "Together these used 7.1 vCPU-minutes."]}}